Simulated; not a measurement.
{"formula": "Cs3Tl2Te4", "space_group": "C2/c", "property": "Bader charges", "method": {"name": "r²SCAN+rVV10, with Bader's analysis of the density", "program": "our DFT code", "known_error": "In our tests on over 100 crystals, our DFT code's and VASP's mean charges of an element differed by 0.01 e in the median, and by about 0.3 e at most, in perchlorates, where our DFT code's match a calculation with all the electrons."}, "notes": ["A Bader charge is not an oxidation state: in a salt it's usually smaller, and in an alloy it also counts how the atoms share the space.", "Our own script averages the atoms' charges, and gives any maximum of the density on a bond between two like atoms of a non-metal or metalloid to those atoms.", "Electrons between the atoms, as in an electride, count as an atom's unless the density has a maximum there.", "The values leave out spin–orbit coupling."], "values": {"mean_charges_e": {"Cs": 0.78, "Tl": 0.39, "Te": -0.78}, "mean_basin_volumes_Å3": {"Cs": 41.9, "Tl": 30.3, "Te": 55.2}}, "structure": {"cell": {"a": 14.983, "b": 12.449, "c": 9.291, "beta": 99.89}, "sites": [["Cs", "4e", 0, 0.1236, 0.25], ["Cs", "8f", 0.1454, 0.3779, 0.6209], ["Tl", "8f", 0.1929, 0.1189, 0.9286], ["Te", "8f", 0.1116, 0.3184, 0.0124], ["Te", "8f", 0.1656, 0.0646, 0.6106]], "relaxed_in": "r²SCAN+rVV10", "starting_structure": "a calculated one from the Alexandria database"}, "ground_state": {"method": "r²SCAN+rVV10", "program": "our DFT code", "energy_above_hull_meV_per_atom": 62, "magnetic_order": "none"}, "notes_on_the_results": {"notes": ["The basins leave out 5% of the cell, where the density is under 0.001 electrons per bohr³."]}, "run_times": {"this_property": ["Our DFT code, r²SCAN+rVV10 single point with Bader charges (18 atoms, 120 k-points): 69 s on 16 vCPUs (Intel Xeon)."]}}